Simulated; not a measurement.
{"formula": "SiC", "space_group": "R3m", "property": "Seebeck coefficient against doping and temperature", "of": {"carriers": "holes"}, "method": {"name": "Boltzmann equation at a constant relaxation time, on r²SCAN's bands with spin–orbit coupling", "program": "The DFT code and BoltzTraP2 26.3.1", "known_error": "In our only tests with gaps over 1 eV in r²SCAN, on three oxides and TiCoSb, whose gaps reach 2.2 eV, it fell short of all 14 measured coefficients, typically by a third. Our checks add no k-points between the lines that a note describes, so a value can occasionally be off by several times what they show, above all where many bands cross near an edge, as in a supercell."}, "notes": ["Each mass is that of one parabolic band with as many holes and the same conductivity or Seebeck coefficient.", "The values without an axis are for grains of all orientations side by side.", "While one sign of carrier conducts, the coefficient depends on how the relaxation time changes with energy, and not on its length. The second set of values has scattering in proportion to the density of states, which in doped crystals missed measurements by more, nearly always falling short, and sometimes had the wrong sign.", "The highest power factor is sought among the dopings of 10¹⁷ to 10²¹ per cm³ that give the coefficient the carriers' own sign, and leave the Fermi level within 0.5 eV of the gap.", "Doping only moves the Fermi level in the static crystal's bands, which is crude at 10²¹ per cm³. Phonon drag and polarons are left out, and whether the crystal can be so doped or so heated isn't calculated.", "The remaining notes are on the crystal's structure and ground state.", "The gap in r²SCAN is typically 20 to 30% too narrow, by our tests."], "structure": {"cell": {"a": 3.078, "c": 68.004}, "sites": [["Si", "3a", 0, 0, 0], ["Si", "3a", 0, 0, 0.0741], ["Si", "3a", 0, 0, 0.1482], ["Si", "3a", 0, 0, 0.2223], ["Si", "3a", 0, 0, 0.2963], ["Si", "3a", 0, 0, 0.4445], ["Si", "3a", 0, 0, 0.5926], ["Si", "3a", 0, 0, 0.7037], ["Si", "3a", 0, 0, 0.8519], ["C", "3a", 0, 0, 0.0278], ["C", "3a", 0, 0, 0.1019], ["C", "3a", 0, 0, 0.1759], ["C", "3a", 0, 0, 0.25], ["C", "3a", 0, 0, 0.3241], ["C", "3a", 0, 0, 0.4723], ["C", "3a", 0, 0, 0.6205], ["C", "3a", 0, 0, 0.7316], ["C", "3a", 0, 0, 0.8797]], "relaxed_in": "r²SCAN", "starting_structure": "a measured one from the Crystallography Open Database"}, "values": {"net_doping_per_cm3": [1e+18, 1e+19, 1e+20, 1e+21], "seebeck_coefficient_microvolt_per_K": {"300 K": [599, 401, 212, 67], "600 K": [690, 492, 297, 120], "900 K": [741, 542, 346, 159]}, "seebeck_coefficient_with_scattering_by_density_of_states_microvolt_per_K": {"300 K": [553, 356, 169, 45], "600 K": [643, 445, 251, 87], "900 K": [694, 496, 300, 120]}, "seebeck_coefficient_by_axis_microvolt_per_K": {"a": {"300 K": [602, 404, 212, 65], "600 K": [690, 492, 296, 120], "900 K": [742, 544, 347, 162]}, "c": {"300 K": [null, null, null, null], "600 K": [null, null, null, null], "900 K": [null, null, null, null]}}, "conductivity_over_relaxation_time_1e18_per_ohm_m_s": {"300 K": [0.019, 0.19, 2.0, 21], "600 K": [0.02, 0.2, 2.0, null], "900 K": [0.02, 0.2, null, null]}, "conductivity_over_relaxation_time_by_axis_1e18_per_ohm_m_s": {"a": {"300 K": [0.023, 0.23, 2.3, 24], "600 K": [0.023, 0.23, 2.3, 23], "900 K": [0.023, 0.23, 2.3, 23]}, "c": {"300 K": [null, null, null, null], "600 K": [null, null, null, null], "900 K": [null, null, null, null]}}, "fermi_level_below_the_valence_band_top_eV": {"300 K": [-0.11, -0.05, 0.02, 0.16], "600 K": [-0.28, -0.16, -0.03, 0.15], "900 K": [-0.47, -0.29, -0.11, 0.12]}, "conductivity_mass_in_electron_masses": {"300 K": [1.4, 1.4, 1.4, 1.4], "600 K": [1.4, 1.4, 1.4, null], "900 K": [1.4, 1.4, null, null]}, "seebeck_mass_in_electron_masses": {"300 K": [2.3, 2.3, 2.3, 2.3], "600 K": [2.3, 2.3, 2.3, 2.2], "900 K": [2.3, 2.3, 2.3, 2.2]}, "highest_power_factor_over_relaxation_time_1e10_W_per_m_K2_s": {"300 K": 11, "600 K": null, "900 K": null}, "doping_at_that_power_factor_per_cm3": {"300 K": 4e+20, "600 K": null, "900 K": null}, "seebeck_coefficient_at_that_power_factor_microvolt_per_K": {"300 K": 117, "600 K": null, "900 K": null}, "gap_of_these_bands_eV": 2.38}, "ground_state": {"method": "r²SCAN", "program": "dft", "energy_above_hull_meV_per_atom": 0, "magnetic_order": "none"}, "notes_on_the_results": {"notes": ["The bands have a gap of 2.38 eV, against a gap of 2.39 eV without spin–orbit coupling.", "The sums count the calculated bands' states within 1.2 eV of the band edges, with BoltzTraP2's limit on the Fermi function's argument (fd._FD_XMAX) set to 60. For the second set, our script finds the mean squared velocity at each energy in bins of 0.005 meV, on up to eight randomly shifted k-meshes.", "BoltzTraP2 interpolated the bands from 573 k-points that symmetry leaves distinct, and misses further points near the edges by about 2 meV. The crystal's lattice planes lie up to 22.7 Å apart, so each k-point near a band edge was put on a line of 16 across the zone, at right angles to those planes. As a check, the sums were repeated with lines of half as many, and with a Fourier series that is smoother from one line to the next, each time with other random shifts. That changes the given tables of Seebeck coefficients and conductivities by 5% or less, with a coefficient's size taken as at least 86 μV/K and at most 500. Any that it changes by over 5%, or doesn't give, is null, as is an axis's coefficient wherever its conductivity is. So is any mass or power factor that rests on one, or itself changes by over 10%, or whose best doping isn't settled."]}, "run_times": {"this_property": ["r²SCAN+SOC single point with band energies, 3 runs (18 atoms, 64 k-points): from 24 s (bands at 62 k-points) to 30 s (bands at 30 k-points) on 16 vCPUs (Intel Xeon), summing to 78 s.", "r²SCAN+SOC single point with band energies, 2 runs (18 atoms, 64 k-points): 60 s (bands at 241 k-points) and 60 s (bands at 240 k-points) on 16 vCPUs (Intel Xeon).", "BoltzTraP2, band interpolation and Boltzmann transport, 3 runs (18 atoms, 44 bands): from 46 s (297 irreducible k-points) to 3.0 min (573 irreducible k-points) on 4 vCPUs (AMD EPYC), summing to 6.0 min.", "Together these used 77 vCPU-minutes."]}}